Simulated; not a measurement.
{"formula": "ZrGa2", "space_group": "Cmmm", "property": "surface energy and work function", "of": {"face": "(1 1 0)", "termination": "half a plane of Ga, with Ga at 0.68 Å and Zr at 1.33 Å beneath it as cut"}, "method": {"name": "r²SCAN on a slab", "program": "dft", "known_error": "In our r²SCAN tests, work functions were 0.2 eV too low on average and up to 0.7 (37 faces of 16 crystals), and five elements' mean surface energies within 21% of measurement; compounds' are untested."}, "notes": ["The surface stress is rough: in our test on one face of a metal, it went from 0.8 to 1.9 N/m with the mesh and the thickness.", "The cut leaves half of one plane on each side, and a face that ends in a whole plane can have very different values.", "The cut breaks 25.1 Ga–Ga (2.71 to 3.10 Å), 21.5 Zr–Ga (2.77 to 2.89 Å) and 3.6 Zr–Zr (3.27 Å) bonds per nm², for the two new faces together.", "The slab is bare and stoichiometric. A learned potential (PET-OMat) chose its cut and starting positions, from which r²SCAN relaxed it. A reconstruction may have been missed, and no other thickness was tried.", "The remaining notes are on the crystal's structure and ground state.", "A real form can lie above another if it is made at high pressure or temperature. DFT can also misrank two forms, as r²SCAN puts rutile above anatase, and hcp Co above bcc."], "values": {"surface_energy_J_per_m2": 1.59, "work_function_eV": 4.53, "tensile_surface_stress_averaged_over_directions_N_per_m": 2.8, "outer_atoms_move_out_from_slab_middle_A": {"Ga": 0.05}}, "structure": {"cell": {"a": 3.98, "b": 12.92, "c": 4.131}, "sites": [["Zr", "4i", 0, 0.3506, 0], ["Ga", "2a", 0, 0, 0], ["Ga", "2c", 0.5, 0, 0.5], ["Ga", "4j", 0, 0.1789, 0.5]], "relaxed_in": "r²SCAN", "starting_structure": "a measured one from the Crystallography Open Database", "slab": {"atoms": 48, "thickness_A": 15.2, "surface_cell": {"a": 4.13, "b": 13.52, "gamma": 90.0}}}, "ground_state": {"method": "r²SCAN", "program": "dft", "energy_above_hull_meV_per_atom": 26, "magnetic_order": "none"}, "notes_on_the_results": {"notes": ["Another cut of this face gives 1.61 J/m², as the mean of its two sides.", "The remaining notes are on the crystal's structure and ground state.", "The crystal lies 26 meV per atom above another structure of this formula, one from our own calculations in space group Imma."]}, "run_times": {"this_property": ["The learned potential PET-OMat, first guess at the structure, which DFT may not use (6 atoms): 10 s on 4 vCPUs (AMD EPYC).", "The learned potential PET-OMat, screening and relaxations of candidate slabs, 3 runs (at most 112 atoms): from 53 s (1 face) to 3.0 min (13 faces) on 16 vCPUs (AMD EPYC), summing to 5.0 min.", "r²SCAN relaxation in a fixed cell, 5 runs (cell with vacuum): from 15 s (12 atoms, 90 k-points, 4 steps) to 73 s (24 atoms, 60 k-points, 7 steps) on 16 vCPUs (AMD EPYC), summing to 4.5 min.", "r²SCAN single point, 9 runs: from 11 s (6 atoms, 2,016 k-points) to 64 s (48 atoms, 56 k-points, cell with vacuum) on 16 vCPUs (AMD EPYC), summing to 5.1 min.", "r²SCAN single point (6 atoms, 1,792 k-points): 34 s on 4 vCPUs (AMD EPYC).", "Together these used 3.9 vCPU-hours.", "These runs were for 5 cuts of its faces together."]}}